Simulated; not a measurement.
{"formula": "Gd6Zn23", "space_group": "Fm-3m", "property": "relaxed structure and formation energy", "method": {"name": "r²SCAN", "program": "dft", "known_error": "On alloys and other crystals with few anions or none in our tests, it missed measured formation enthalpies by 0.05 eV per atom and volumes by 1.5% on average. Its competing phases and elements may have used any of our builds. Put on one zero, their energies agreed within 0.13 meV per atom in nine of ten, but about one magnetic run in fifty ended in another state."}, "notes": ["A learned potential took the relaxation's first steps, and DFT finished it. No distortion of lower symmetry was looked for, except any that an order of spins or orbitals brings, so the crystal may be unstable against one.", "The hull is built from a list of measured and predicted phases of these elements, in the same method. Most of those were relaxed by a learned potential and then loosely by DFT, which in a few left the potential's cell as it was.", "The states at the Fermi level are averaged over about 0.1 eV.", "A label such as Zn1 counts that element's sites, in the structure's order.", "The formation energy is relative to ferromagnetic hcp Gd and hcp Zn.", "Our list of phases has no other structure of this formula, so none was compared.", "r²SCAN can choose the wrong magnetic order in a metal."], "caution": "Some of these results are doubtful; see the notes after them.", "values": {"formation_energy_eV_per_atom": -0.33, "energy_above_hull_meV_per_atom": 20, "cohesive_energy_eV_per_atom": 2.33, "band_gap_eV": 0.0, "states_at_fermi_level_per_eV_per_atom": 0.37, "unenhanced_sommerfeld_coefficient_mJ_per_K2_per_mol_of_atoms": 0.87, "density_g_per_cm3": 8.08, "volume_Å3_per_atom": 17.35, "magnetic_order": "antiferromagnetic", "kind_of_order_is_decided_in_this_method": true, "net_moment_μB_per_formula_unit": 0.0, "dimensions_of_bonding": 3, "is_polar": false, "nearest_neighbours_Å": {"Zn–Zn": 2.58, "Gd–Zn": 3.06}, "neighbours": {"Gd": "12 Zn (4 at 3.06, 4 at 3.12 and 4 at 3.20 Å) and 4 Gd at 3.73 Å [1 more Zn at 3.68 Å]", "Zn1": "8 Zn at 2.71 Å [cube]", "Zn2": "8 Zn (4 at 2.58 and 4 at 2.74 Å) and 4 Gd at 3.20 Å [icosahedron]", "Zn3": "10 Zn (4 at 2.71, 3 at 2.74 and 3 at 3.13 Å) and 3 Gd at 3.06 Å", "Zn4": "9 Zn (3 at 2.58, 3 at 2.71 and 3 at 2.75 Å) and 3 Gd at 3.12 Å [icosahedron]"}, "lowest_mixture_of_other_formulas": [{"formula": "Gd3Zn11", "space_group": "Immm", "share_of_atoms": 0.845, "formation_energy_eV_per_atom": -0.355}, {"formula": "GdZn5", "space_group": "P6/mmm", "share_of_atoms": 0.155, "formation_energy_eV_per_atom": -0.329}], "energy_above_that_mixture_meV_per_atom": 20}, "structure": {"cell": {"a": 12.625}, "sites": [["Gd", "24e", 0.2912, 0, 0], ["Zn", "4a", 0, 0, 0], ["Zn", "24d", 0, 0.25, 0.25], ["Zn", "32f", 0.1239, 0.1239, 0.1239], ["Zn", "32f", 0.3269, 0.3269, 0.3269]], "relaxed_in": "r²SCAN", "before_relaxation": {"source": "a calculated one from the Materials Project", "space_group": "Fm-3m", "cell": {"a": 12.638}, "sites": [["Gd", "24e", 0.2907, 0, 0], ["Zn", "4a", 0, 0, 0], ["Zn", "24d", 0, 0.25, 0.25], ["Zn", "32f", 0.1237, 0.1237, 0.1237], ["Zn", "32f", 0.327, 0.327, 0.327]]}}, "notes_on_the_results": {"notes": ["The relaxed crystal is itself among the listed phases, one from the Materials Project, and the Materials Project or the COD lists a sample in its space group.", "In its magnetic order, a distortion strains the crystal by up to 0.2% and shifts atoms by up to 0.02 Å, which is averaged out in the structure that is given."]}, "run_times": {"relaxation_and_ground_state": ["The learned potential PET-OMat, first guess at the structure, which DFT may not use (29 atoms): 17 s on 4 vCPUs (AMD EPYC).", "r²SCAN single point (29 atoms, 16 k-points, spin-polarised): 17 s on 4 vCPUs (AMD EPYC).", "r²SCAN single point, 17 runs (spin-polarised): from 12 s (29 atoms, 5×5×5 k-mesh, light settings) to 86 s (29 atoms, 6×6×6 k-mesh) on 16 vCPUs (AMD EPYC), summing to 10 min.", "r²SCAN relaxation, 3 runs (29 atoms, spin-polarised): from 14 s (4×4×4 k-mesh, 5 steps) to 95 s (5×5×5 k-mesh, 4 steps) on 16 vCPUs (AMD EPYC), summing to 2.9 min.", "r²SCAN single point with band energies (29 atoms, 6×6×6 k-mesh, bands at 60 k-points, spin-polarised): 2.2 min on 16 vCPUs (Intel Xeon).", "Together these used 4.1 vCPU-hours."]}}